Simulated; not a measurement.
{"formula": "EuTe", "space_group": "Fm-3m", "property": "relaxed structure and ground state", "method": {"name": "vdW-DF2", "program": "VASP 6.6.1", "in_general": "The crystal is relaxed with density functional theory in VASP, a plane-wave PAW code, using vdW-DF2, a nonlocal van der Waals functional, with spin. DFT starts from a learned potential's guess (PET-MAD or PET-OMat) where that lies near the starting structure, and from the starting structure too where the guess goes far. A few collinear magnetic orders are tried wherever a moment survives, and the relaxation keeps the starting symmetry unless such an order lowers it. All this is at 0 K, for perfectly ordered crystals, without zero-point energy, spin–orbit coupling or a Hubbard U. VASP gives the energies, forces and stresses, and our own optimiser moves the atoms and the cell, with the stress corrected for the finite cutoff.", "caveats": ["The ground state's runs didn't search the filling of the open d or f shell, so a state of lower energy, perhaps with a gap, may have been missed."]}, "caution": "Some of these results are doubtful; see the notes after them.", "structure": {"cell": {"a": 6.74}, "sites": [["Eu", "4a", 0, 0, 0], ["Te", "4b", 0.5, 0.5, 0.5]], "relaxed_in": "vdW-DF2", "starting_structure": "a measured one from the Crystallography Open Database", "before_relaxation": {"space_group": "Fm-3m", "cell": {"a": 6.572}, "sites": [["Eu", "4a", 0, 0, 0], ["Te", "4b", 0.5, 0.5, 0.5]]}}, "values": {"volume_Å3_per_atom": 38.27, "density_g_per_cm3": 6.07, "formation_energy_eV_per_atom": -1.73, "band_gap_eV": 0.0, "magnetic_order": "ferromagnetic", "net_spin_moment_μB_per_formula_unit": 7.0, "largest_atomic_spin_moment_μB": 6.89}, "measured": ["Measured at an unlisted temperature: a = 6.572 Å (Klemm and Senff, Zeitschrift für anorganische und allgemeine Chemie, 1939; COD 1010578). Cells that old were often given in kX units, and so may be 0.2% too short. The relaxed volume is 7.9% larger."], "notes_on_the_results": {"notes": ["Relaxed EuTe: space group Fm-3m, 2 atoms in the primitive cell, 38.27 Å³ per atom, 6.07 g/cm³", "Neighbours: Eu has 6 Te at 3.37 Å [EuTe₆ octahedron]. Te has 6 Eu at 3.37 Å.", "Formation energy: −1.730 eV per atom, from bcc Eu (space group Im-3m, antiferromagnetic in vdW-DF2) and trigonal Te (space group P3_121).", "Magnetism: ferromagnetic, with a net moment of 7.00 μB per formula unit (μ₀M = 1.066 T). The pairs that Te bridges at over 140° are Eu–Te–Eu at 6.74 Å (180°). The moments within atomic spheres, whose radii are about 0.4 of each atom's shortest bond and so grow with it, are Eu 6.89, Te −0.05 μB.", "This is the lowest state found from five collinear starts. On the structure relaxed from parallel spins, rougher runs with fewer k-points give the states these energies in meV per Eu, by the share of Eu–Eu pairs that are opposed: parallel, 0; half at 4.77 Å and all at 6.74 Å, +9.7; half at 4.77 Å and 2/3 at 6.74 Å, +9.8; 2/3 at 4.77 Å and none at 6.74 Å, +10.7. With each relaxed and with the full k-points, the best other state lies 9.2 meV per Eu higher. The list leaves out further states, from +11.9 up.", "Band gap (vdW-DF2): none, as the valence and conduction bands overlap, by at least 0.15 eV. The density of states at the Fermi level, averaged over about 0.1 eV, is 0.23 per eV per atom. Its spin polarisation is 99%, in favour of the majority spin. It is a half-metal: the minority spin has a gap of 1.84 eV, with the Fermi level 1.72 eV above the gap's lower edge. But vdW-DF2 puts europium's filled 4f states too high, which often closes a gap, and makes what is said of the two spins unreliable. The electrons here nearly fill whole bands, so the real crystal may well be a semiconductor."], "on_the_method": {"caveats": ["The density of states at the Fermi level, averaged over about 0.1 eV, is 0.23 per eV per atom. Its spin polarisation is 99%, in favour of the majority spin. It is a half-metal: the minority spin has a gap of 1.84 eV, with the Fermi level 1.72 eV above the gap's lower edge. But vdW-DF2 puts europium's filled 4f states too high, which often closes a gap, and makes what is said of the two spins unreliable."]}}, "run_times": {"this_calculation": ["VASP, vdW-DF2 single point, 6 runs (spin-polarised, light settings): from 15 s (2 atoms, 4×4×4 k-mesh) to 3.9 min (8 atoms, 128 k-points) on 16 vCPUs, summing to 9.6 min.", "The learned potential PET-OMat, finite-difference Hessian to precondition DFT's relaxation, 3 runs: from 7 s (2 atoms) to 9 s (4 atoms) on 4 vCPUs (AMD EPYC), summing to 24 s.", "VASP, vdW-DF2 relaxation, 4 runs (spin-polarised, 3 steps): from 2.2 min (2 atoms, 9×9×9 k-mesh) to 7.8 min (4 atoms, 864 k-points) on 16 vCPUs (AMD EPYC), summing to 15 min.", "VASP, vdW-DF2 single point with band energies (2 atoms, 12×12×12 k-mesh, bands at 265 k-points, spin-polarised): 1.8 min on 16 vCPUs (AMD EPYC).", "Together these used 7.0 vCPU-hours."]}}